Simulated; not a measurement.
{"formula": "Ca4CdSe5", "space_group": "R-3m", "property": "spin–orbit splittings at the band edges", "method": {"name": "r²SCAN with spin–orbit coupling", "program": "dft", "known_error": "In our tests on 11 semiconductors with no atom heavier than tellurium, r²SCAN's split-off energies were typically 5% under the measured ones (in Carrier and Wei, arXiv:cond-mat/0403409), while its gaps are usually too narrow, and its spin splittings have had only one test against measurement (Sakano et al., arXiv:1205.3005)."}, "notes": ["The bands, and so the gap, were made self-consistent with spin–orbit coupling, with no atom moved.", "The crystal has an inversion, which with time reversal keeps every level twofold, so no band's spins are split.", "Coordinates of k are in the reciprocal axes of the conventional cell.", "The remaining notes are on the crystal's structure and ground state.", "The gap in r²SCAN+rVV10 is typically 20 to 30% too narrow, by our tests."], "values": {"r²SCAN_gap_without_the_coupling_eV": 2.58, "r²SCAN_gap_with_the_coupling_eV": 2.45, "valence_top_at": "zone-boundary point k = (0, 0, 1.5)", "conduction_bottom_at": "zone-boundary point k = (0, 0.5, 1)", "valence_spin_splitting_meV": 0, "valence_spin_splitting_coefficient_α_eV_Å": 0, "conduction_spin_splitting_meV": 0, "conduction_spin_splitting_coefficient_α_eV_Å": 0}, "structure": {"cell": {"a": 4.152, "c": 50.491}, "sites": [["Ca", "6c", 0, 0, 0.2006], ["Ca", "6c", 0, 0, 0.3982], ["Cd", "3a", 0, 0, 0], ["Se", "3b", 0, 0, 0.5], ["Se", "6c", 0, 0, 0.0988], ["Se", "6c", 0, 0, 0.3024]], "relaxed_in": "r²SCAN+rVV10", "starting_structure": "a calculated one from the Alexandria database"}, "ground_state": {"method": "r²SCAN+rVV10", "program": "dft", "energy_above_hull_meV_per_atom": 24, "magnetic_order": "none"}, "notes_on_the_results": {"notes": ["Without the coupling, neither edge is a threefold level that lies clear of the other bands, so no split-off energy is given."]}, "run_times": {"this_property": ["r²SCAN single point, 2 runs (10 atoms): 8 s (49 k-points) and 20 s (196 k-points) on 4 vCPUs (Intel Xeon).", "r²SCAN single point with band energies, 2 runs (10 atoms, 49 k-points): 18 s (bands at 12 k-points) and 21 s (bands at 29 k-points) on 4 vCPUs (Intel Xeon).", "r²SCAN+SOC single point with band energies (10 atoms, 49 k-points, with a search for the band edges over many further k-points): 13 s on 16 vCPUs (Intel Xeon).", "Together these used 7.9 vCPU-minutes."]}}